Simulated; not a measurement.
{"formula": "Ni3S4", "space_group": "C2/m", "property": "relaxed structure and formation energy", "method": {"name": "r²SCAN", "program": "dft", "known_error": "On magnetic metals in our tests, it missed measured formation enthalpies by 0.08 eV per atom and volumes by 2% on average. Its competing phases and elements may have used any of our builds. Put on one zero, their energies agreed within 0.13 meV per atom in nine of ten, but about one magnetic run in fifty ended in another state."}, "notes": ["A learned potential took the relaxation's first steps, and DFT finished it. No distortion of lower symmetry was looked for, except any that an order of spins or orbitals brings, so the crystal may be unstable against one.", "The hull is built from a list of measured and predicted phases of these elements, in the same method. Most of those were relaxed by a learned potential and then loosely by DFT, which in a few left the potential's cell as it was.", "In our tests the cohesive energies of 22 transition metals missed by 0.4 eV per atom on average, and a compound carries its elements' errors in proportion.", "The states at the Fermi level are averaged over about 0.1 eV.", "A label such as Ni1 counts that element's sites, in the structure's order.", "The formation energy is relative to ferromagnetic fcc Ni and orthorhombic S₈.", "Without a U, r²SCAN can turn an insulating sulfide or selenide with moments into a metal, as r²SCAN did GaV₄S₈ in our tests, though most such metals had no gap in HSE06 either.", "r²SCAN can give a metal moments that are too large, or that the real one lacks, and can choose the wrong order."], "values": {"formation_energy_eV_per_atom": -0.402, "energy_above_hull_meV_per_atom": 82, "cohesive_energy_eV_per_atom": 4.08, "band_gap_eV": 0.0, "states_at_fermi_level_per_eV_per_atom": 0.49, "unenhanced_sommerfeld_coefficient_mJ_per_K2_per_mol_of_atoms": 1.15, "density_g_per_cm3": 4.9, "volume_Å3_per_atom": 14.74, "magnetic_order": "ferrimagnetic", "kind_of_order_is_decided_in_this_method": true, "net_moment_μB_per_formula_unit": 0.23, "dimensions_of_bonding": 3, "is_polar": false, "nearest_neighbours_Å": {"Ni–S": 2.27}, "neighbours": {"Ni1": "6 S (2 at 2.34 and 4 at 2.38 Å) and 2 Ni at 2.72 Å [NiS₆ octahedron]", "Ni2": "6 S at 2.27 to 2.39 Å and 1 Ni at 2.72 Å [NiS₆ octahedron, angles 82 to 98°]", "S1": "4 Ni (2 at 2.27, 1 at 2.30 and 1 at 2.34 Å)", "S2": "5 Ni (1 at 2.31, 2 at 2.38 and 2 at 2.39 Å)"}, "lowest_mixture_of_other_formulas": [{"formula": "NiS", "space_group": "P6_3/mmc", "share_of_atoms": 0.571, "formation_energy_eV_per_atom": -0.486}, {"formula": "NiS2", "space_group": "Pa-3", "share_of_atoms": 0.429, "formation_energy_eV_per_atom": -0.429, "structure_is_from": "the Materials Project"}], "energy_above_that_mixture_meV_per_atom": 60}, "measured": ["Measured on Ni3S4 (polydymite, Fd-3m): density 4.746 g/cm³ (298 K, X-ray cell volume).", "Measured on Ni3S4 (polydymite, Fd-3m): density 4.77 g/cm³.", "Measured on Ni3S4 (Fd-3m): density 4.7458 g/cm³ (300 K).", "Measured on Ni3S4 (Fd-3m): formation enthalpy -301.2 kJ/mol (298 K).", "Measured on Ni3S4 (Fd-3m): volume 15.10 Å³/atom (diffraction)."], "structure": {"cell": {"a": 11.733, "b": 3.421, "c": 5.842, "beta": 118.38}, "sites": [["Ni", "2a", 0, 0, 0], ["Ni", "4i", 0.2628, 0, 0.2765], ["S", "4i", 0.1245, 0, 0.4538], ["S", "4i", 0.3642, 0, 0.0216]], "relaxed_in": "r²SCAN", "before_relaxation": {"source": "a calculated one from the Alexandria database", "space_group": "C2/m", "cell": {"a": 11.562, "b": 3.448, "c": 5.823, "beta": 119.29}, "sites": [["Ni", "2a", 0, 0, 0], ["Ni", "4i", 0.2638, 0, 0.2845], ["S", "4i", 0.1197, 0, 0.4523], ["S", "4i", 0.362, 0, 0.0181]]}}, "notes_on_the_results": {"notes": ["Through its 6 S, Ni1 shares faces with 2 Ni, edges with 2 Ni, and corners with 12 Ni (Ni–S–Ni 127 to 133°). Through its 6 S, Ni2 shares a face with 1 Ni, edges with 6 Ni, and corners with 6 Ni (Ni–S–Ni 127 to 133°).", "The crystal lies 82 meV per atom above another structure of this formula, a measured one (COD 9009863) in space group Fd-3m. That structure has a formation energy of −0.484 eV per atom and 14.9 Å³ per atom, and is listed with 14 atoms in its primitive cell. On its own mesh of k-points, that structure's gap is zero in r²SCAN (a full calculation may find another magnetic order, and a gap that differs by about 1 eV).", "The relaxed crystal is itself among the listed phases, one built by analogy with a form of Ni₃Se₄."]}, "run_times": {"relaxation_and_ground_state": ["The learned potential PET-OMat, first guess at the structure, which DFT may not use (7 atoms): 8 s on 4 vCPUs (Intel Xeon).", "r²SCAN single point (7 atoms, 96 k-points, spin-polarised): 1.9 min on 4 vCPUs (Intel Xeon).", "r²SCAN relaxation (7 atoms, 384 k-points, spin-polarised, 7 steps): 17 s on 16 vCPUs (Intel Xeon).", "r²SCAN single point, 5 runs (7 atoms, light settings): from 10 s (324 k-points) to 88 s (324 k-points, spin-polarised) on 4 vCPUs, summing to 2.4 min.", "r²SCAN single point, 11 runs (spin-polarised): from 7 s (14 atoms, 162 k-points, light settings) to 20 s (14 atoms, 180 k-points, light settings) on 16 vCPUs, summing to 2.2 min.", "r²SCAN single point with band energies (7 atoms, 960 k-points, bands at 614 k-points, spin-polarised): 27 s on 16 vCPUs (Intel Xeon).", "Together these used 65 vCPU-minutes."]}}